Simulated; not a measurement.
{"formula": "SrGe2", "space_group": "Pnma", "property": "effective masses", "method": {"name": "r²SCAN without spin–orbit coupling or phonons, as the bare bands' conductivity masses, averaged over each edge's carriers at 300 K", "program": "The DFT code and BoltzTraP2 26.3.1", "known_error": "In our tests against HSE06 with spin–orbit coupling, r²SCAN's mean masses were 8% off for the electrons of 12 semiconductors and 13% off for the holes of nine, which were mostly too light."}, "notes": ["A carrier's mass is the harmonic mean over directions.", "The distance to the next band is the least at one k-point, among the states within 0.1 eV of the edge.", "Coordinates of k are in the reciprocal axes of the conventional cell.", "The remaining notes are on the crystal's structure and ground state.", "A real form can lie above another if it is made at high pressure or temperature. DFT can also misrank two forms, as r²SCAN puts rutile above anatase, and hcp Co above bcc."], "values": {"electron_mass_mₑ": 0.44, "electron_masses_by_direction_mₑ": {"along c": 0.22, "along b": 0.57, "along a": 1.7}, "electron_density_of_states_mass_mₑ": 1.3, "effective_density_of_conduction_states_at_300_K_per_cm3": 3.9e+19, "conduction_bottom_at": "zone-boundary point k = (0, 0.5, 0.5)", "distance_to_the_next_conduction_band_eV": 0.0, "hole_mass_mₑ": 0.32, "hole_masses_by_direction_mₑ": {"along a": 0.17, "along b": 0.59, "along c": 0.64}, "hole_density_of_states_mass_mₑ": 0.58, "effective_density_of_valence_states_at_300_K_per_cm3": 1.1e+19, "valence_top_at": "near k = (0, 0.33, 0)", "distance_to_the_next_valence_band_eV": 0.09}, "structure": {"cell": {"a": 8.783, "b": 6.586, "c": 11.247}, "sites": [["Sr", "4c", 0.0139, 0.25, 0.1964], ["Sr", "4c", 0.3489, 0.25, 0.9063], ["Ge", "4c", 0.199, 0.25, 0.4538], ["Ge", "4c", 0.436, 0.25, 0.5892], ["Ge", "8d", 0.1966, 0.0573, 0.6485]], "relaxed_in": "r²SCAN", "starting_structure": "a calculated one from the Materials Project"}, "ground_state": {"method": "r²SCAN", "program": "dft", "energy_above_hull_meV_per_atom": 16, "magnetic_order": "none"}, "notes_on_the_results": {"notes": ["Two bands meet at the conduction bottom.", "The remaining notes are on the crystal's structure and ground state.", "The crystal lies 16 meV per atom above another structure of this formula, a measured one (COD 7221212) in space group P-3m1.", "At its size, the gap in r²SCAN is typically 20 to 40% too narrow, by our tests, and can be under half the real one."]}, "run_times": {"this_property": ["r²SCAN single point with band energies, 7 runs (24 atoms, 54 k-points): from 12 s (bands at 2 k-points) to 75 s (bands at 320 k-points) on 16 vCPUs (AMD EPYC), summing to 5.6 min.", "BoltzTraP2, band interpolation and Boltzmann transport (24 atoms, 6 bands, 638 irreducible k-points): 7 s on 4 vCPUs (AMD EPYC).", "Together these used 90 vCPU-minutes."]}}